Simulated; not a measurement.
{"material": "amorphous La₆₉Hf₁₈Si₁₃ oxide", "family": "amorphous high-κ oxides", "design": {"base": "La", "second": "Si", "second_percent": 13, "third": "Hf", "third_percent": 18, "fourth": null, "fourth_percent": 0, "nitrogen": 0}, "nominal_atomic_percent": {"Hf": 6.78, "La": 25.99, "O": 62.34, "Si": 4.9}, "method": "One cell of this glass, which learned potentials quenched from the melt and DFT then relaxed. One cell's values scatter about the glass's. Springs kept the hot anions from pairing. So fast a quench leaves more disorder than a real glass has, and the composition may really crystallise or unmix. VASP then calculated the cells in r²SCAN+rVV10 at one k-point, without spin. A learned potential proposes how the ions follow a strain or a field, and directions in which it slides are pinned. That can leave one cell's modulus a fifth too high. The moduli are Voigt's averages, an upper bound. Neighbours are counted within 1.32 times the cation's usual distance to its three nearest anions, and their means are over the cations. The mean bond length averages each kind of bond's median. The formation energy is from the elements' crystals and molecules, with no correction. The electrons' responses are plain r²SCAN's. The spectrum is of independent electrons on a finer mesh, with the empty bands raised by HSE06's shift. Tauc's line is fitted where α is 30,000 to 200,000 per cm, and no gap is given where it ends well below the cells' lowest transitions. The index is at 633 nm, from ε∞ in a finite field, with that spectrum's dispersion.", "check_against_measurements": {"summary": "Against measurements on dense films and bulk glasses of oxides and oxynitrides, this method's mean error, and its root-mean-square error in a change, were: density 1% low and 5% (45 cases); Young's modulus 18% low and 21% (29 cases); index 1% high and 3% (34 cases); dielectric constant κ 3% low and 37% (76 cases); Tauc gap 13% low and 23% (31 cases, and 1 with no value). Over amorphous materials of all sorts, they were 1% high and 2% for 50 bond lengths, and 1% high and 13% for 53 coordination numbers. No formation energy or thermal conductivity was compared.", "properties": {"density": {"bar": "met", "least_change_taken_as_resolved": "12%"}, "Young's modulus": {"bar": "missed, with an error in a change of 21% (23% among films), against a bar of 11% and 64% for predicting no change", "least_change_taken_as_resolved": "26%"}, "refractive index": {"bar": "missed, with an error in a change of 4.1% among films, against a bar of 3.5% and 19% for predicting no change", "least_change_taken_as_resolved": "7%"}, "dielectric constant κ": {"bar": "missed, with an error in a change of 37% (45% among films), against a bar of 15% and 90% for predicting no change", "least_change_taken_as_resolved": "57%"}, "Tauc gap": {"bar": "missed, with an error in a change of 23%, against a bar of 9% and 39% for predicting no change", "least_change_taken_as_resolved": "26%"}, "mean bond length": {"bar": "missed, with an error in a change of 2.7% among films, against a bar of 2% and 22% for predicting no change", "least_change_taken_as_resolved": "4%"}, "mean coordination number": {"bar": "missed, with an error in a change of 13% (15% among films), against a bar of 10% and 69% for predicting no change", "least_change_taken_as_resolved": "17%"}}}, "known_limit": "In the comparison with measurements, five of nine films with much La or Zr had a calculated κ of 1.6 to 1.8 times the measured one, though two of LaLuO₃ had a third too little. So a rise in κ that comes from adding either may not be real.", "atoms_in_the_cell": {"Hf": 7, "La": 26, "O": 63, "Si": 5}, "density_g_per_cm3": 6.472, "youngs_modulus_gpa": 96.294, "mean_coordination": 6.474, "mean_bond_length_angstrom": 2.353, "formation_energy_ev_per_atom": -3.659, "static_dielectric_constant": 21.576, "refractive_index": 2.015, "tauc_gap_ev": 5.358, "bulk_modulus_gpa": 92.753, "shear_modulus_gpa": 36.284, "electronic_dielectric_constant": 3.947, "hse06_gap_between_levels_at_gamma_ev": 5.204, "failures": [], "structure_from_the_learned_potential": {"cubic_cell_side_angstrom": 11.58, "positions_angstrom": {"Hf": [[3.26, 0.08, 0.808], [8.935, 3.794, 0.882], [1.698, 6.641, 0.13], [5.667, 5.831, 3.653], [5.799, 5.196, 6.682], [9.328, 5.481, 4.676], [4.924, 0.059, 3.764]], "La": [[3.654, 8.927, 6.032], [6.558, 11.406, 7.351], [3.845, 8.653, 2.453], [10.408, 11.351, 6.574], [0.172, 8.056, 4.373], [11.342, 10.748, 0.885], [7.358, 0.435, 0.899], [9.755, 5.398, 9.407], [9.211, 1.471, 9.638], [2.93, 4.774, 9.089], [4.036, 2.208, 6.297], [2.607, 5.354, 4.9], [7.205, 2.758, 3.922], [3.861, 3.556, 1.687], [0.783, 2.757, 11.568], [8.596, 8.21, 6.286], [0.59, 7.621, 7.968], [0.311, 3.102, 7.357], [10.716, 2.44, 3.548], [8.1, 8.554, 2.277], [2.174, 0.296, 9.056], [3.74, 8.695, 9.896], [8.199, 9.55, 10.132], [6.044, 6.087, 0.162], [1.589, 11.571, 3.884], [5.506, 2.397, 9.93]], "O": [[7.149, 9.662, 0.504], [0.98, 6.509, 2.157], [9.04, 10.828, 2.185], [8.803, 2.101, 2.001], [1.705, 3.971, 2.902], [11.205, 6.288, 11.224], [10.203, 3.321, 10.882], [4.639, 6.604, 8.134], [9.573, 11.285, 10.99], [1.74, 7.194, 6.022], [11.329, 0.86, 8.342], [3.953, 1.882, 0.059], [1.376, 0.505, 11.213], [9.517, 3.473, 8.127], [3.514, 7.524, 0.394], [7.583, 2.638, 11.24], [0.634, 8.607, 11.275], [7.148, 3.625, 6.857], [7.146, 6.623, 7.68], [0.274, 1.197, 2.049], [2.164, 6.915, 9.731], [0.295, 5.215, 8.49], [8.497, 1.378, 7.15], [4.838, 3.903, 7.937], [2.025, 10.35, 1.748], [3.802, 5.878, 2.937], [10.917, 8.989, 6.386], [8.806, 4.494, 2.952], [6.135, 7.281, 2.361], [2.141, 4.711, 0.033], [6.008, 4.339, 2.315], [5.737, 8.99, 7.672], [11.051, 4.177, 1.634], [4.505, 0.986, 8.184], [9.266, 0.746, 4.467], [3.371, 1.178, 2.751], [9.381, 3.413, 5.511], [2.38, 9.449, 8.104], [7.058, 0.33, 9.628], [4.754, 6.623, 5.437], [8.541, 10.136, 7.7], [3.442, 0.047, 5.291], [3.658, 10.79, 10.605], [2.347, 3.887, 6.608], [10.955, 10.369, 3.841], [5.947, 1.072, 5.298], [9.735, 8.503, 0.522], [5.015, 4.086, 5.021], [6.173, 1.263, 2.66], [5.12, 9.699, 4.28], [7.278, 5.664, 5.03], [9.844, 6.263, 6.513], [2.232, 9.146, 4.186], [9.453, 7.353, 3.967], [0.355, 1.446, 5.442], [1.806, 2.673, 9.252], [8.233, 5.461, 11.502], [11.406, 5.221, 4.109], [8.404, 9.846, 4.514], [10.124, 7.939, 9.57], [4.815, 4.457, 10.921], [6.211, 7.777, 9.934], [4.768, 10.708, 1.778]], "Si": [[10.785, 7.847, 11.083], [0.482, 5.015, 2.595], [8.601, 2.983, 6.882], [9.383, 10.893, 3.757], [5.969, 7.519, 8.347]]}}, "structure_relaxed_by_dft": {"cubic_cell_side_angstrom": 11.553, "positions_angstrom": {"Hf": [[3.23, 0.066, 0.818], [8.905, 3.789, 0.884], [1.697, 6.625, 0.123], [5.661, 5.815, 3.636], [5.786, 5.181, 6.649], [9.312, 5.478, 4.672], [4.912, 0.05, 3.762]], "La": [[3.652, 8.877, 6.031], [6.554, 11.367, 7.319], [3.829, 8.619, 2.454], [10.391, 11.317, 6.545], [0.174, 8.04, 4.355], [11.292, 10.711, 0.914], [7.293, 0.448, 0.89], [9.705, 5.403, 9.396], [9.194, 1.463, 9.614], [2.914, 4.757, 9.065], [4.029, 2.202, 6.285], [2.59, 5.328, 4.868], [7.193, 2.738, 3.927], [3.892, 3.521, 1.687], [0.787, 2.746, 11.552], [8.575, 8.195, 6.289], [0.581, 7.602, 7.946], [0.293, 3.091, 7.351], [10.688, 2.456, 3.538], [8.067, 8.548, 2.279], [2.173, 0.278, 9.047], [3.746, 8.66, 9.873], [8.183, 9.539, 10.107], [6.031, 6.083, 0.179], [1.58, 11.539, 3.892], [5.488, 2.388, 9.894]], "O": [[7.113, 9.629, 0.499], [0.981, 6.521, 2.151], [8.963, 10.822, 2.183], [8.758, 2.102, 2.0], [1.701, 3.962, 2.866], [11.181, 6.277, 11.206], [10.18, 3.302, 10.856], [4.626, 6.61, 8.096], [9.566, 11.255, 10.968], [1.735, 7.157, 6.015], [11.304, 0.866, 8.316], [3.945, 1.855, 0.054], [1.375, 0.49, 11.209], [9.433, 3.485, 8.129], [3.514, 7.509, 0.394], [7.558, 2.634, 11.201], [0.639, 8.605, 11.241], [7.099, 3.569, 6.751], [7.157, 6.547, 7.688], [0.272, 1.195, 2.062], [2.168, 6.899, 9.702], [0.286, 5.191, 8.491], [8.494, 1.365, 7.127], [4.845, 3.898, 7.92], [2.009, 10.3, 1.761], [3.802, 5.863, 2.909], [10.911, 8.985, 6.371], [8.8, 4.487, 2.958], [6.114, 7.279, 2.356], [2.133, 4.7, 0.028], [6.032, 4.353, 2.28], [5.809, 8.946, 7.612], [11.007, 4.194, 1.619], [4.498, 0.966, 8.157], [9.227, 0.774, 4.462], [3.342, 1.167, 2.745], [9.399, 3.421, 5.516], [2.391, 9.454, 8.084], [7.04, 0.312, 9.608], [4.74, 6.6, 5.412], [8.553, 10.12, 7.692], [3.446, 0.037, 5.288], [3.649, 10.744, 10.596], [2.334, 3.868, 6.58], [10.904, 10.346, 3.805], [5.946, 1.05, 5.275], [9.722, 8.493, 0.549], [4.992, 4.067, 4.975], [6.092, 1.315, 2.634], [5.132, 9.664, 4.282], [7.261, 5.669, 5.021], [9.843, 6.266, 6.503], [2.231, 9.123, 4.195], [9.422, 7.352, 3.966], [0.371, 1.451, 5.421], [1.826, 2.656, 9.224], [8.219, 5.456, 11.458], [11.387, 5.223, 4.1], [8.359, 9.846, 4.536], [10.087, 7.926, 9.548], [4.805, 4.449, 10.897], [6.213, 7.753, 9.912], [4.759, 10.68, 1.788]], "Si": [[10.76, 7.837, 11.062], [0.481, 5.02, 2.575], [8.571, 2.973, 6.857], [9.329, 10.887, 3.751], [5.985, 7.478, 8.326]]}}, "run_times": ["melt and quench on the learned potential PET-MAD-S 1.6 (with VASP's single points, to correct its pressure), 6 runs (98 to 101 atoms): 3,596 to 10,322 s each on 4 vCPUs (Intel Xeon).", "r²SCAN+rVV10 relaxation in VASP, 6 runs (98 to 101 atoms): 608 to 4,588 s each on 16 vCPUs (AMD EPYC).", "r²SCAN response to a field in VASP, 4 runs (98 to 101 atoms): 3,621 to 5,949 s each on 16 vCPUs (AMD EPYC).", "r²SCAN+rVV10 force constants in VASP, 4 runs (98 to 101 atoms): 943 to 1,895 s each on 16 vCPUs (AMD EPYC, Intel Xeon).", "r²SCAN+rVV10 elastic constants in VASP, 6 runs (98 to 101 atoms): 2,338 to 4,391 s each on 16 vCPUs (AMD EPYC).", "HSE06 levels in VASP, 4 runs (98 to 101 atoms): 601 to 1,338 s each on 16 vCPUs (AMD EPYC, Intel Xeon).", "r²SCAN optical spectrum in VASP, 4 runs (98 to 101 atoms): 1,525 to 1,912 s each on 16 vCPUs (AMD EPYC)."]}